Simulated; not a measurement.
{"formula": "AlOCl", "space_group": "Pmmn", "property": "relaxed structure and ground state", "method": {"name": "r²SCANh", "program": "dft", "in_general": "The crystal is relaxed with density functional theory in a plane-wave PAW code, using r²SCANh, a hybrid of r²SCAN with a tenth of exact exchange, with spin. DFT starts from a learned potential's guess (PET-MAD or PET-OMat) where that lies near the starting structure, and from the starting structure too where the guess goes far. A few collinear magnetic orders are tried wherever a moment survives, and the relaxation keeps the starting symmetry unless such an order lowers it. All this is at 0 K, for perfectly ordered crystals, without zero-point energy, spin–orbit coupling, a Hubbard U or long-range dispersion forces. Here r²SCAN relaxes each crystal first and searches its magnetic orders. r²SCANh then relaxes it again on a coarser k-mesh, and its energy is corrected to the usual mesh by the change that r²SCAN shows between the two. That leaves an error of about 2 meV per atom in an insulator, and up to 20 in a metal. Where both functionals give a crystal no moments and a gap of over 0.15 eV, and r²SCAN shows that the coarser mesh displaces its structure, that is corrected in the same way."}, "structure": {"origin_choice": 2, "cell": {"a": 3.142, "b": 3.611, "c": 8.091}, "sites": [["Al", "2a", 0.25, 0.25, 0.1012], ["O", "2b", 0.25, 0.75, 0.0473], ["Cl", "2b", 0.25, 0.75, 0.6922]], "relaxed_in": "r²SCANh", "starting_structure": "a calculated one from the Materials Project", "before_relaxation": {"space_group": "Pmmn", "origin_choice": 2, "cell": {"a": 3.141, "b": 3.619, "c": 7.926}, "sites": [["Al", "2a", 0.25, 0.25, 0.1036], ["O", "2b", 0.25, 0.75, 0.0486], ["Cl", "2b", 0.25, 0.75, 0.6856]]}}, "values": {"volume_Å3_per_atom": 15.3, "density_g_per_cm3": 2.84, "formation_energy_eV_per_atom": -2.655, "band_gap_eV": 7.45, "least_direct_gap_eV": 7.71, "magnetic_order": "none"}, "notes_on_the_results": {"notes": ["Relaxed AlOCl: space group Pmmn, 6 atoms in the primitive cell, 15.30 Å³ per atom, 2.84 g/cm³", "Neighbours: Al has 4 O (2 at 1.86 and 2 at 1.98 Å) and 2 Cl at 2.29 Å [AlO₄Cl₂ octahedron, angles 82 to 105°]. O has 4 Al (2 at 1.86 and 2 at 1.98 Å). Cl has 2 Al at 2.29 Å (86° apart). The shortest Al–Al distance is 2.90 Å.", "The strongest bonds, judged by their lengths, form layers, and the shortest contact between those is Cl–Cl at 3.92 Å.", "Formation energy: −2.655 eV per atom, from fcc Al (space group Fm-3m), O₂ molecules and Cl₂ molecules.", "Magnetism: no moments.", "r²SCAN had relaxed the crystal to 15.36 Å³ per atom.", "Band gap (r²SCANh): 7.45 eV, indirect, from a point near k = (0.44, 0, 0.5) to Γ. The least direct gap is 7.71 eV, at Γ. On this structure r²SCAN's gap is 6.68 eV, and its least direct gap is 6.96 eV. Here k is in the reciprocal axes of the conventional cell."]}, "run_times": {"this_calculation": ["r²SCAN single point, 3 runs (6 atoms): from 7 s (36 k-points) to 10 s (400 k-points) on 4 vCPUs (Intel Xeon), summing to 26 s.", "r²SCAN relaxation, 2 runs (6 atoms): 20 s (100 k-points, 9 steps) and 22 s (400 k-points, 2 steps) on 4 vCPUs (Intel Xeon).", "r²SCANh relaxation (6 atoms, 36 k-points, 6 steps): 7 s on 16 vCPUs (Intel Xeon).", "r²SCAN single point with band energies, 3 runs (6 atoms, 100 k-points): from 6 s (bands at 16 k-points) to 14 s (bands at 130 k-points) on 4 vCPUs (Intel Xeon), summing to 27 s.", "r²SCANh single point with band energies (6 atoms, 64 k-points, bands at 2 k-points): 17 s on 16 vCPUs (AMD EPYC).", "Together these used 13 vCPU-minutes."]}}